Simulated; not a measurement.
{"formula": "Rb4MoF10", "space_group": "Cm", "property": "spin–orbit splittings at the band edges", "method": {"name": "r²SCAN with spin–orbit coupling", "program": "dft", "known_error": "In our tests on 11 semiconductors with no atom heavier than tellurium, r²SCAN's split-off energies were typically 5% under the measured ones (in Carrier and Wei, arXiv:cond-mat/0403409), while its gaps are usually too narrow, and its spin splittings have had only one test against measurement (Sakano et al., arXiv:1205.3005)."}, "notes": ["The bands, and so the gap, were made self-consistent with spin–orbit coupling, with no atom moved.", "Coordinates of k are in the reciprocal axes of the conventional cell.", "The remaining notes are on the crystal's structure and ground state.", "The gap of a halide in r²SCAN is typically 25 to 35% too narrow, by our tests."], "structure": {"cell": {"a": 12.6, "b": 6.634, "c": 9.016, "beta": 129.89}, "sites": [["Rb", "2a", 0, 0, 0], ["Rb", "2a", 0.1408, 0, 0.5634], ["Rb", "2a", 0.3732, 0, 0.1652], ["Rb", "2a", 0.7671, 0, 0.4277], ["Mo", "2a", 0.5432, 0, 0.7456], ["F", "2a", 0.6299, 0, 0.0121], ["F", "2a", 0.6881, 0, 0.7306], ["F", "4b", 0.0661, 0.241, 0.2762], ["F", "4b", 0.139, 0.2391, 0.8508], ["F", "4b", 0.4124, 0.172, 0.7341], ["F", "4b", 0.458, 0.1725, 0.5201]], "relaxed_in": "r²SCAN", "starting_structure": "a guess, made by putting other elements into another crystal's structure, and relaxing or resizing it with learned potentials"}, "values": {"r²SCAN_gap_without_the_coupling_eV": 1.25, "r²SCAN_gap_with_the_coupling_eV": 1.24, "valence_top_at": "Γ", "conduction_bottom_at": "zone-boundary point k = (1, 0, 0)", "valence_spin_splitting_meV": 0, "valence_spin_splitting_coefficient_α_eV_Å": "under 0.05", "conduction_spin_splitting_meV": 0, "conduction_spin_splitting_coefficient_α_eV_Å": "under 0.05"}, "ground_state": {"method": "r²SCAN", "program": "dft", "energy_above_hull_meV_per_atom": 5, "magnetic_order": "none"}, "notes_on_the_results": {"notes": ["Without the coupling, neither edge is a threefold level that lies clear of the other bands, so no split-off energy is given.", "Spins at the valence edge: the band's two branches lie within 1 meV of each other. Near Γ they have no splitting that is linear in k, or one with a coefficient under 0.05 eV Å. The fit gives about 0.009, which is too small to be resolved here.", "Spins at the conduction edge: the band's two branches lie within 1 meV of each other. Near the zone-boundary point k = (1, 0, 0) they have no splitting that is linear in k, or one with a coefficient under 0.05 eV Å.", "The remaining notes are on the crystal's structure and ground state.", "The crystal's relaxation began in space group P1 with 15 atoms in the primitive cell, and ended within 0.03 Å of the higher symmetry of space group Cm."]}, "run_times": {"this_property": ["r²SCAN+SOC single point with band energies (15 atoms, 48 k-points, with a search for the band edges over many further k-points): 97 s on 16 vCPUs (Intel Xeon)."]}}